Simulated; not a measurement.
{"formula": "MnSnF4", "space_group": "C2/c", "property": "relaxed structure and formation energy", "method": {"name": "r²SCAN+U (U = 1.7 eV on Mn)", "program": "dft", "known_error": "On oxides and halides with a U in our tests, it missed measured formation enthalpies by 0.03 eV per atom and volumes by 1% on average. Its competing phases and elements may have used any of our builds. Put on one zero, their energies agreed within 0.13 meV per atom in nine of ten, but about one magnetic run in fifty ended in another state."}, "notes": ["A learned potential took the relaxation's first steps, and DFT finished it. No distortion of lower symmetry was looked for, except any that an order of spins or orbitals brings, so the crystal may be unstable against one.", "The values with spin–orbit coupling rest on a further run, with no atom moved and the spins started along c. All the others leave it out.", "The hull is built from a list of measured and predicted phases of these elements, in the same method. Most of those were relaxed by a learned potential and then loosely by DFT, which in a few left the potential's cell as it was.", "The energies of the metals with a U, and of O₂, F₂ and Cl₂, each have a shift that is fitted to measured formation enthalpies.", "In our tests on fluorides of Cr and Co, the method favoured the metal's higher valence by about 0.2 eV per metal atom, which bears on the energy above the hull.", "A label such as F1 counts that element's sites, in the structure's order.", "The formation energy is relative to Mn's fitted energy, grey Sn and F₂'s fitted energy.", "In our tests on five chlorides and bromides, the gap in r²SCAN with a U was up to 1.5 eV too narrow. We have tested no fluoride, whose gap may be several eV too narrow.", "r²SCAN+U can choose the wrong magnetic order, or give one to a crystal that really has none."], "structure": {"cell": {"a": 11.993, "b": 5.635, "c": 5.59, "beta": 111.12}, "sites": [["Mn", "4e", 0, 0.198, 0.25], ["Sn", "4c", 0.25, 0.25, 0], ["F", "8f", 0.1106, 0.0509, 0.6147], ["F", "8f", 0.1274, 0.4305, 0.2223]], "relaxed_in": "r²SCAN+U (U = 1.7 eV on Mn)", "before_relaxation": {"source": "a calculated one from the Alexandria database", "space_group": "C2/c", "cell": {"a": 12.107, "b": 5.726, "c": 5.673, "beta": 111.04}, "sites": [["Mn", "4e", 0, 0.1957, 0.25], ["Sn", "4c", 0.25, 0.25, 0], ["F", "8f", 0.1107, 0.0527, 0.6177], ["F", "8f", 0.1288, 0.4273, 0.225]]}}, "values": {"formation_energy_eV_per_atom": -2.592, "energy_above_hull_meV_per_atom": 94, "band_gap_eV": 3.22, "gap_is_direct": true, "least_direct_gap_eV": 3.22, "density_g_per_cm3": 4.71, "volume_Å3_per_atom": 14.68, "magnetic_order": "antiferromagnetic", "kind_of_order_is_decided_in_this_method": true, "net_moment_μB_per_formula_unit": 0.0, "formation_energy_with_spin_orbit_eV_per_atom": -2.585, "band_gap_with_spin_orbit_eV": 3.19, "dimensions_of_bonding": 3, "is_polar": false, "nearest_neighbours_Å": {"Mn–F": 2.06, "Sn–F": 2.46}, "neighbours": {"Mn": "6 F (2 at 2.06, 2 at 2.16 and 2 at 2.24 Å)", "Sn": "8 F at 2.46 to 2.62 Å [SnF₈ cube]", "F1": "2 Mn at 2.16 and 2.24 Å (109° apart) and 2 Sn at 2.47 and 2.62 Å", "F2": "1 Mn at 2.06 Å and 2 Sn at 2.46 and 2.48 Å"}, "shortest_distances_of_other_pairs_Å": {"Mn–Mn": 3.58, "Mn–Sn": 3.75, "Sn–Sn": 3.97}, "lowest_mixture_of_other_formulas": [{"formula": "MnF2", "space_group": "P4_2/mnm", "share_of_atoms": 0.5, "formation_energy_eV_per_atom": -2.953, "structure_is_from": "the Materials Project"}, {"formula": "SnF2", "space_group": "Pbcn", "share_of_atoms": 0.5, "formation_energy_eV_per_atom": -2.42, "structure_is_from": "our own calculations"}], "energy_above_that_mixture_meV_per_atom": 94}, "notes_on_the_results": {"notes": ["Through its 6 F, Mn shares edges with 2 Mn and 4 Sn, and corners with 4 Sn. Through its 8 F, Sn shares edges with 4 Mn and 4 Sn, and corners with 4 Mn.", "Another structure of this formula, one from Alexandria in space group P-1, lies 76 meV per atom below the crystal. That structure has a formation energy of −2.668 eV per atom and 14.6 Å³ per atom, and is listed with 12 atoms in its primitive cell. On its own mesh of k-points, that structure's gap is 3.5 eV in r²SCAN+U (a full calculation may find another magnetic order, and a gap that differs by about 1 eV).", "The SnF₂ in the mixture lies 4 meV per atom below a measured form, which is in space group C2/c (COD 1523455).", "Occupations of the d shells' natural orbitals, out of 1 for each spin, with U = 1.7 eV on Mn: Mn, majority 1.00 × 3, 0.99 × 2 and minority 0.07, 0.06, 0.03, 0.02 × 2.", "The band gap is direct, at the zone-boundary point k = (1, 0, 0). Here k is in the reciprocal axes of the conventional cell."]}, "run_times": {"relaxation_and_ground_state": ["The learned potential PET-OMat, first guess at the structure, which DFT may not use (12 atoms): 7 s on 4 vCPUs (Intel Xeon).", "r²SCAN+U single point, 8 runs (spin-polarised): from 13 s (12 atoms, 36 k-points, light settings) to 24 s (24 atoms, 18 k-points, light settings) on 4 vCPUs (Intel Xeon), summing to 2.5 min.", "r²SCAN+U single point, 6 runs (24 atoms, 24 k-points, spin-polarised, light settings): 5 to 11 s each on 16 vCPUs, summing to 44 s.", "r²SCAN+U relaxation, 3 runs (12 atoms, spin-polarised): from 16 s (216 k-points, 2 steps) to 39 s (216 k-points, 4 steps) on 16 vCPUs (Intel Xeon), summing to 74 s.", "r²SCAN+U single point with band energies, 3 runs (12 atoms, 216 k-points, spin-polarised): from 18 s (bands at 10 k-points) to 37 s (bands at 118 k-points) on 16 vCPUs (Intel Xeon), summing to 80 s.", "r²SCAN+U single point with band energies (12 atoms, 36 k-points, bands at 11 k-points, spin-polarised): 29 s on 4 vCPUs (Intel Xeon).", "r²SCAN+U+SOC single point with band energies (12 atoms, 36 k-points, bands at 11 k-points): 29 s on 16 vCPUs (Intel Xeon).", "Together these used 73 vCPU-minutes."]}}